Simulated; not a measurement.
{"formula": "Ca2AlMoO6", "space_group": "P2_1/c", "property": "surface energy and band edges", "of": {"face": "(1 0 -1)", "termination": "half a plane of O, with half a plane of O at 0.47 Å and O at 1.20 Å beneath it as cut"}, "method": {"name": "r²SCAN+U (U = 2.7 eV on Mo) on a slab", "program": "dft"}, "notes": ["The cut isn't flat, but goes round some atoms.", "In the slab, the orbitals that have a U started from the crystal's own filling. The free atoms were slightly shaken. The outer ions' other fillings weren't searched, and one may lie lower.", "The slab is bare and stoichiometric. A learned potential (PET-OMat) chose its cut and starting positions, from which r²SCAN+U relaxed it, with its middle held.", "The remaining notes are on the crystal's structure and ground state.", "The gap in r²SCAN+U may be too narrow, but a U on Mo or W can also open a gap in a crystal that is really a metal.", "r²SCAN+U can choose the wrong magnetic order, or give one to a crystal that really has none.", "A U can give moments to a compound with one d electron that really has none, as it does the metal SrVO₃, and VO₂, whose ions really pair."], "caution": "Some of these results are doubtful; see the notes after them.", "values": {"surface_energy_J_per_m2": null, "ionisation_energy_eV": null, "electron_affinity_eV": null}, "structure": {"cell": {"a": 5.328, "b": 5.372, "c": 9.264, "beta": 124.63}, "sites": [["Ca", "4e", 0.2402, 0.0378, 0.7467], ["Al", "2a", 0, 0, 0], ["Mo", "2d", 0.5, 0, 0.5], ["O", "4e", 0.1635, 0.2191, 0.4603], ["O", "4e", 0.2566, 0.7148, 0.4651], ["O", "4e", 0.3144, 0.0164, 0.2427]], "relaxed_in": "r²SCAN+U (U = 2.7 eV on Mo)", "starting_structure": "a calculated one from the Alexandria database", "slab": {"atoms": 40, "thickness_A": 10.7, "surface_cell": {"a": 5.37, "b": 7.62, "gamma": 90.0}}}, "ground_state": {"method": "r²SCAN+U", "program": "dft", "energy_above_hull_meV_per_atom": 8, "magnetic_order": "ferromagnetic"}, "notes_on_the_results": {"notes": ["The slab, or the cell that it's set against, may not have kept the crystal's state of spins and orbitals. So its figures are unreliable, and none is given as a value.", "The cut breaks 19.5 Ca–O (2.34 to 2.63 Å) and 9.8 Al–O (1.88 to 1.95 Å) bonds per nm², besides 4.9 Ca–O (3.03 Å) contacts, for the two new faces together."], "on_the_method": {"known_error": "None applies, since it gives no value."}}, "run_times": {"this_property": ["The learned potential PET-OMat, first guess at the structure, which DFT may not use (20 atoms): 9 s on 4 vCPUs (Intel Xeon).", "The learned potential PET-OMat, screening and relaxations of candidate slabs, 3 runs (at most 96 atoms): from 2.6 min (1 face) to 9.5 min (14 faces) on 16 vCPUs (AMD EPYC), summing to 15 min.", "r²SCAN+U relaxation in a fixed cell, 12 runs (spin-polarised): from 33 s (20 atoms, 60 k-points, 6 steps) to 4.5 min (60 atoms, 25 k-points, cell with vacuum, 8 steps) on 16 vCPUs, summing to 24 min.", "r²SCAN+U single point, 2 runs (20 atoms, 60 k-points, spin-polarised): 19 to 20 s each on 4 vCPUs (AMD EPYC).", "r²SCAN+U single point, 15 runs (spin-polarised): from 15 s (20 atoms, 4×4×4 k-mesh) to 2.1 min (60 atoms, 36 k-points, cell with vacuum) on 16 vCPUs (AMD EPYC), summing to 15 min.", "r²SCAN+U single point with band energies, 3 runs (60 atoms, spin-polarised, cell with vacuum): from 2.9 min (12 k-points, bands at 29 k-points) to 3.8 min (36 k-points, bands at 38 k-points) on 16 vCPUs (AMD EPYC), summing to 10 min.", "r²SCAN+U single point with band energies (20 atoms, 36 k-points, bands at 1 k-point, spin-polarised): 14 s on 4 vCPUs (AMD EPYC).", "HSE06 single point with band energies, 2 runs (20 atoms, 36 k-points, bands at 4 k-points, spin-polarised): 51 to 54 s each on 16 vCPUs (AMD EPYC).", "PBEsol+U single point, 2 runs (20 atoms, 12 k-points, spin-polarised): 9 to 10 s each on 4 vCPUs (AMD EPYC).", "PBEsol+U search for the lowest filling of the orbitals (20 atoms, 12 k-points, spin-polarised, light settings): 96 s on 4 vCPUs (AMD EPYC).", "HSE06 single point, 3 runs (40 atoms, spin-polarised, cell with vacuum): from 25 min (6 k-points) to 41 min (12 k-points) on 16 vCPUs, summing to 99 min.", "Together these used 44 vCPU-hours.", "These runs were for 5 cuts of its faces together."]}}